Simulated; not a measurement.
{"formula": "Sr2SnO4", "space_group": "P4_2/ncm", "property": "lattice thermal conductivity", "of": {"temperature_K": 300}, "method": {"name": "the phonons' Boltzmann equation with three-phonon, four-phonon and isotope scattering, and wave-like tunnelling between branches, on forces from r²SCAN", "program": "The DFT code, phono3py 4.13 and FourPhonon 1.3, with our own scripts for the force constants", "known_error": "In our test of r²SCAN near 300 K on 7 crystals with such strongly damped phonons, it was typically a factor of 1.4 from the measured value, and mostly too low."}, "notes": ["The crystal is taken as perfectly ordered, and any mixing of its elements on one kind of site, as in a solid solution, would usually lower the conductivity, and greatly if their masses differ widely.", "The conductivity is a mean over directions, for the perfect lattice as it is at 0 K, whether or not that survives to this temperature.", "The force constants were fitted to the forces in 50 randomly displaced supercells, with Born charges found by perturbation theory with r²SCAN.", "The strongest bonds set the cubic forces' share, which says little of a loosely held atom.", "The carriers' medians are weighted by the heat that each mode carries, and that of the free path needn't be the product of the other two. These medians follow whichever modes still carry the heat, so more scattering can raise them.", "Branches are counted from the lowest at each wavevector.", "The phonons' mesh has 243 wavevectors, and a listed mode's share of the heat is that of all its equivalent wavevectors together. The modes nearest Γ also stand for the longer waves that the mesh misses, so their shares, and those of the lowest frequencies, depend on the mesh.", "Tunnelling between branches is in the conductivity, and is left out of the shares of the heat and of the medians. Tunnelling isn't calculated again for any figure in grains, with one isotope or without four-phonon scattering.", "The grains' walls are taken to scatter every phonon.", "Wavevectors q are in the reciprocal axes of the conventional cell.", "The values leave out spin–orbit coupling.", "The remaining notes are on the crystal's structure and ground state.", "The gap in r²SCAN is typically 20 to 30% too narrow, by our tests."], "caution": "Some of these results are doubtful; see the notes after them.", "values": {"conductivity_W_per_m_K": 2.4, "conductivity_by_axis_W_per_m_K": {"a": 2.7, "b": 2.7, "c": 1.7}, "isotopically_pure_conductivity_W_per_m_K": 2.4, "conductivity_in_100_nm_grains_W_per_m_K": 2.1, "lattice_thermal_diffusivity_mm2_per_s": 1.0, "isochoric_heat_capacity_MJ_per_m3_K": 2.32, "heat_carriers": {"median_free_path_nm": 5.0, "median_speed_km_per_s": 2.8, "median_lifetime_ps": 2.4, "percent_of_heat_capacity_that_carries_half_the_heat": 2.3}, "frequency_below_which_heat_is_carried_cm-1": {"50%": 72, "90%": 354}, "percent_of_heat_by_frequency_cm-1": {"0 to 100": 59, "100 to 200": 16, "200 to 300": 9, "300 to 400": 6, "400 to 500": 0, "500 to 600": 5, "over 600": 3}, "percent_of_heat_by_branch": {"1": 13, "2": 22, "3": 12, "4": 4, "5": 5, "6": 2, "7 to 84": 43}, "modes_that_carry_the_most_heat": [{"branch": 2, "at": "q = (1/9, 0, 0)", "equivalent_wavevectors": 4, "frequency_cm-1": 24, "speed_km_per_s": 3.6, "lifetime_ps": 29, "percent_of_heat": 5.1}, {"branch": 3, "at": "q = (1/9, 1/9, 0)", "equivalent_wavevectors": 4, "frequency_cm-1": 53, "speed_km_per_s": 5.3, "lifetime_ps": 11, "percent_of_heat": 4.1}, {"branch": 1, "at": "q = (1/9, 0, 0)", "equivalent_wavevectors": 4, "frequency_cm-1": 20, "speed_km_per_s": 3.2, "lifetime_ps": 28, "percent_of_heat": 3.9}, {"branch": 2, "at": "q = (1/9, 0, 1/3)", "equivalent_wavevectors": 8, "frequency_cm-1": 37, "speed_km_per_s": 3.3, "lifetime_ps": 8.3, "percent_of_heat": 2.9}, {"branch": 2, "at": "q = (1/9, 1/9, 0)", "equivalent_wavevectors": 4, "frequency_cm-1": 29, "speed_km_per_s": 3.2, "lifetime_ps": 17, "percent_of_heat": 2.3}, {"branch": 1, "at": "q = (1/9, 0, 1/3)", "equivalent_wavevectors": 8, "frequency_cm-1": 32, "speed_km_per_s": 2.9, "lifetime_ps": 7.9, "percent_of_heat": 2.1}, {"branch": 3, "at": "q = (1/9, 0, 0)", "equivalent_wavevectors": 4, "frequency_cm-1": 34, "speed_km_per_s": 4.8, "lifetime_ps": 6.4, "percent_of_heat": 2.1}, {"branch": 2, "at": "q = (2/9, 1/9, 0)", "equivalent_wavevectors": 8, "frequency_cm-1": 46, "speed_km_per_s": 3.1, "lifetime_ps": 10.0, "percent_of_heat": 2.1}], "heat_capacity_weighted_anharmonic_linewidth_percent_of_frequency": 4.3, "cubic_forces_at_classical_thermal_displacements_percent_of_harmonic": 15, "four_phonon_percent_of_heat_carrying_phonons_scattering": 13, "tunnelling_percent_of_conductivity": 23}, "structure": {"origin_choice": 2, "cell": {"a": 5.772, "c": 12.503}, "sites": [["Sr", "8i", 0.0116, 0.0116, 0.1468], ["Sn", "4c", 0, 0, 0.5], ["O", "4a", 0.75, 0.25, 0], ["O", "4e", 0.25, 0.25, 0.4753], ["O", "8i", 0.0364, 0.0364, 0.6628]], "relaxed_in": "r²SCAN", "starting_structure": "a calculated one from the Materials Project"}, "ground_state": {"method": "r²SCAN", "program": "dft", "energy_above_hull_meV_per_atom": 0, "magnetic_order": "none"}, "notes_on_the_results": {"notes": ["The conductivity would be 14% higher without four-phonon scattering, and 1% lower in the relaxation-time approximation.", "Our own correction for the longest sound waves, which phono3py's mesh samples poorly, gives 8% of the conductivity.", "At 300 K its phonons are strongly damped. Heat then also shifts their frequencies, which is left out, and can change the value by a third or more.", "A separate calculation of its harmonic spectrum, by frozen waves, found no imaginary mode at its own wavevectors."]}, "run_times": {"this_property": ["Drawing of randomly displaced supercells: 2 s on 4 vCPUs (AMD EPYC).", "r²SCAN single point, 48 runs: from 9 s (84 atoms, 3 k-points) to 36 s (140 atoms, 6 k-points) on 16 vCPUs (AMD EPYC), summing to 14 min.", "r²SCAN single point, 6 runs (84 atoms, 2 k-points): 14 to 19 s each on 4 vCPUs (AMD EPYC), summing to 98 s.", "r²SCAN DFPT permittivity and Born charges with their ground state (28 atoms, 32 k-points, further k-points of its own for the field's response): 17 s on 16 vCPUs (AMD EPYC).", "phono3py and FourPhonon, phonon Boltzmann transport with three-phonon scattering and randomly sampled four-phonon processes, after a fit of force constants to given forces (28 atoms, 243 three-phonon q-points): 4.6 min on 16 vCPUs (AMD EPYC).", "Together these used 5.2 vCPU-hours."]}}